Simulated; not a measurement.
{"formula": "YScRuPt", "space_group": "F-43m", "property": "relaxed structure and formation energy", "method": {"name": "r²SCAN", "program": "our DFT code", "known_error": "On alloys and other crystals with few anions or none in our tests, it missed measured formation enthalpies by 0.05 eV per atom and volumes by 1.5% on average. Its competing phases and elements may have used any of our builds. Put on one zero, their energies agreed within 0.13 meV per atom in nine of ten, but about one magnetic run in fifty ended in another state."}, "notes": ["A learned potential took the relaxation's first steps, and DFT finished it. No distortion of lower symmetry was looked for, except any that an order of spins or orbitals brings, so the crystal may be unstable against one.", "The values with spin–orbit coupling rest on a further run, with no atom moved. All the others leave it out. In our tests on six compounds, our DFT code and VASP differed by 0.01 eV per atom on average in the coupling's effect on the formation energy.", "The hull is built from a list of measured and predicted phases of these elements, in the same method. Most of those were relaxed by a learned potential and then loosely by DFT, which in a few left the potential's cell as it was.", "In our tests the cohesive energies of 22 transition metals missed by 0.4 eV per atom on average, and a compound carries its elements' errors in proportion.", "The states at the Fermi level are averaged over about 0.1 eV.", "Our list of phases has no other structure of this formula, so none was compared."], "structure": {"cell": {"a": 6.669}, "sites": [["Y", "4a", 0, 0, 0], ["Sc", "4b", 0.5, 0.5, 0.5], ["Ru", "4c", 0.25, 0.25, 0.25], ["Pt", "4d", 0.75, 0.75, 0.75]], "relaxed_in": "r²SCAN", "before_relaxation": {"source": "a calculated one from the Alexandria database", "space_group": "F-43m", "cell": {"a": 6.708}, "sites": [["Y", "4a", 0, 0, 0], ["Sc", "4b", 0.5, 0.5, 0.5], ["Ru", "4c", 0.25, 0.25, 0.25], ["Pt", "4d", 0.75, 0.75, 0.75]]}}, "values": {"formation_energy_eV_per_atom": -0.867, "energy_above_hull_meV_per_atom": 97, "cohesive_energy_eV_per_atom": 5.9, "band_gap_eV": 0.0, "states_at_fermi_level_per_eV_per_atom": 0.34, "unenhanced_sommerfeld_coefficient_mJ_per_K2_per_mol_of_atoms": 0.81, "density_g_per_cm3": 9.63, "volume_Å3_per_atom": 18.54, "magnetic_order": "none", "formation_energy_with_spin_orbit_eV_per_atom": -0.854, "band_gap_with_spin_orbit_eV": 0.0, "states_at_fermi_level_with_spin_orbit_per_eV_per_atom": 0.34, "dimensions_of_bonding": 3, "is_polar": false, "nearest_neighbours_Å": {"Sc–Ru": 2.89, "Y–Pt": 2.89, "Y–Ru": 2.89}, "neighbours": {"Y": "4 Ru at 2.89 Å, 4 Pt at 2.89 Å and 6 Sc at 3.33 Å", "Sc": "4 Ru at 2.89 Å, 4 Pt at 2.89 Å and 6 Y at 3.33 Å", "Ru": "4 Y at 2.89 Å, 4 Sc at 2.89 Å and 6 Pt at 3.33 Å", "Pt": "4 Y at 2.89 Å, 4 Sc at 2.89 Å and 6 Ru at 3.33 Å"}, "lowest_mixture_of_other_formulas": [{"formula": "Sc4Ru3Pt", "space_group": "R-3m", "share_of_atoms": 0.5, "formation_energy_eV_per_atom": -0.826, "structure_is_from": "Alexandria"}, {"formula": "YPt", "space_group": "Pnma", "share_of_atoms": 0.25, "formation_energy_eV_per_atom": -1.351, "structure_is_from": "the Materials Project"}, {"formula": "Y2RuPt", "space_group": "P4/mmm", "share_of_atoms": 0.25, "formation_energy_eV_per_atom": -0.85, "structure_is_from": "Alexandria"}], "energy_above_that_mixture_meV_per_atom": 97}, "notes_on_the_results": {"notes": ["The formation energy is relative to hcp Y (ferromagnetic in r²SCAN, unlike the real metal; the moments lower that metal by about 40 meV per Y atom), hcp Sc (ferromagnetic in r²SCAN, unlike the real metal; the moments lower that metal by about 40 meV per Sc atom), hcp Ru and fcc Pt.", "No lower state came from starting with parallel or opposed spins."]}, "run_times": {"relaxation_and_ground_state": ["The learned potential PET-MAD, first guess at the structure, which DFT may not use (4 atoms): 12 s on 4 vCPUs (Intel Xeon).", "Our DFT code, r²SCAN single point, 8 runs: from 5 s (4 atoms, 432 k-points, light settings) to 26 s (8 atoms, 216 k-points, spin-polarised, light settings) on 4 vCPUs (Intel Xeon), summing to 90 s.", "Our DFT code, r²SCAN relaxation, 2 runs (4 atoms): 9 s (8×8×8 k-mesh, 3 steps) and 16 s (14×14×14 k-mesh, 2 steps) on 4 vCPUs (Intel Xeon).", "Our DFT code, r²SCAN single point with band energies (4 atoms, 9×9×9 k-mesh, bands at 108 k-points): 13 s on 4 vCPUs (Intel Xeon).", "Our DFT code, r²SCAN single point with density of states (4 atoms, 12×12×12 k-mesh): 15 s on 4 vCPUs (Intel Xeon).", "Our DFT code, r²SCAN+SOC single point with density of states (4 atoms, 12×12×12 k-mesh): 13 s on 16 vCPUs (Intel Xeon).", "Together these used 14 vCPU-minutes."]}}